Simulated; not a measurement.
{"formula": "Zn4OS3", "space_group": "P-43m", "property": "refractive index and optical absorption", "method": {"name": "r²SCAN by independent particles, moved to HSE06's gap, without excitons, local fields, phonons or spin–orbit coupling", "program": "dft", "known_error": "In our tests on 54 crystals with direct gaps over 1.2 eV, it missed the refractive index measured below the gap by 3% on average, while Abbe numbers were about a quarter too high, and absorption near the edge was often only half the measured."}, "notes": ["The onsets share the error of HSE06's gap. In our tests on 150 semiconductors to which it gave 1 to 4 eV, HSE06 missed the measured gap by 0.3 eV on average, and was up to about 1 eV too narrow in ionic ones.", "The remaining notes are on the crystal's structure and ground state.", "The gap of an oxide of Zn, Cd, In or tetravalent Sn in r²SCAN is often half the real one."], "caution": "Some of these results are doubtful; see the notes after them.", "structure": {"cell": {"a": 5.178}, "sites": [["Zn", "4e", 0.2276, 0.2276, 0.2276], ["O", "1a", 0, 0, 0], ["S", "3c", 0, 0.5, 0.5]], "relaxed_in": "r²SCAN", "starting_structure": "a calculated one from the Open Quantum Materials Database"}, "values": {"refractive_index_at_long_wavelengths": 2.26, "electronic_permittivity": 5.1, "refractive_index_at_589_nm": 2.4, "abbe_number": null, "onset_of_direct_absorption_at_1_per_μm_eV": 2.31, "onset_above_band_gap_eV": 0.02, "onset_of_direct_absorption_at_10_per_μm_eV": 4.38, "direct_absorption_at_589_nm_per_μm": 0, "efficiency_of_an_ideal_solar_cell_0.5_μm_thick_by_direct_absorption_percent": 15.8}, "ground_state": {"method": "r²SCAN", "program": "dft", "energy_above_hull_meV_per_atom": 79, "magnetic_order": "none"}, "notes_on_the_results": {"notes": ["Every transition is moved up by 0.75 eV, which makes the least direct gap 2.29 eV, as in HSE06. That is also its band gap.", "The transition across r²SCAN's least direct gap, at Γ, is allowed: its Kane energy 2|p|²/m is 5.11 eV, as a mean over polarisations. That is summed over the 3 transitions within about 0.03 eV of the lowest.", "Up to 9 eV, the mean ε₂, smoothed, has peaks of 7.0 at 6.1 eV, 9.4 at 7.5 eV and 8.9 at 8.2 eV.", "The index rises by 0.1024 from 656 to 486 nm, for an Abbe number of 13.7, which doesn't count, since the crystal absorbs at or near those wavelengths.", "Sunlight (AM1.5G) offers 9.1 mA/cm² above the band gap of 2.29 eV, of which a film 500 nm thick on a mirror, with no reflection at its front, absorbs 8.6. With only the radiative loss of a perfect absorber with that gap, a film's efficiency would be 15.8%."]}, "run_times": {"this_property": ["HSE06 single point with band energies (8 atoms, 5×5×5 k-mesh, bands at 3 k-points): 14 s on 16 vCPUs (AMD EPYC).", "r²SCAN single point with independent-particle optics, 2 runs (8 atoms, 128 k-points): 7 s (1 k-point for the optics, 13 empty bands) and 37 s (29 empty bands) on 4 vCPUs (AMD EPYC).", "Together these used 6.7 vCPU-minutes."]}}